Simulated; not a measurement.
{"formula": "BaLaF5", "space_group": "C2/c", "property": "spin–orbit splittings at the band edges", "method": {"name": "r²SCAN with spin–orbit coupling", "program": "dft", "known_error": "In our tests on 11 semiconductors with no atom heavier than tellurium, r²SCAN's split-off energies were typically 5% under the measured ones (in Carrier and Wei, arXiv:cond-mat/0403409), while its gaps are usually too narrow, and its spin splittings have had only one test against measurement (Sakano et al., arXiv:1205.3005)."}, "notes": ["The bands, and so the gap, were made self-consistent with spin–orbit coupling, with no atom moved.", "The crystal has an inversion, which with time reversal keeps every level twofold, so no band's spins are split.", "Coordinates of k are in the reciprocal axes of the conventional cell.", "The remaining notes are on the crystal's structure and ground state.", "The gap of a halide in r²SCAN is typically 25 to 35% too narrow, by our tests."], "structure": {"cell": {"a": 4.532, "b": 16.768, "c": 6.095, "beta": 92.68}, "sites": [["Ba", "4e", 0, 0.1775, 0.25], ["La", "4e", 0, 0.4241, 0.25], ["F", "4e", 0, 0.8734, 0.25], ["F", "8f", 0.0091, 0.3107, 0.0009], ["F", "8f", 0.2341, 0.4604, 0.6021]], "relaxed_in": "r²SCAN", "starting_structure": "a calculated one, made by putting other elements into a structure from the Materials Project or the Crystallography Open Database and relaxing it with the learned potential PET-OMat"}, "values": {"r²SCAN_gap_without_the_coupling_eV": 7.49, "r²SCAN_gap_with_the_coupling_eV": 7.43, "valence_top_at": "zone-boundary point k = (0, 1, 0)", "conduction_bottom_at": "near k = (0.37, 0.04, 0.04)", "valence_spin_splitting_meV": 0, "valence_spin_splitting_coefficient_α_eV_Å": 0, "conduction_spin_splitting_meV": 0, "conduction_spin_splitting_coefficient_α_eV_Å": 0}, "ground_state": {"method": "r²SCAN", "program": "dft", "energy_above_hull_meV_per_atom": 30, "magnetic_order": "none"}, "notes_on_the_results": {"notes": ["Without the coupling, neither edge is a threefold level that lies clear of the other bands, so no split-off energy is given."]}, "run_times": {"this_property": ["r²SCAN+SOC single point with band energies (14 atoms, 40 k-points, with a search for the band edges over many further k-points): 16 s on 16 vCPUs (AMD EPYC)."]}}